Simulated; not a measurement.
{"formula": "Rb2KNaI4", "space_group": "P2/m", "property": "relaxed structure and formation energy", "method": {"name": "r²SCAN+rVV10", "program": "our DFT code"}, "notes": ["A learned potential took the relaxation's first steps, and DFT finished it. No distortion of lower symmetry was looked for, except any that an order of spins or orbitals brings, so the crystal may be unstable against one.", "The values with spin–orbit coupling rest on a further run, with no atom moved. All the others leave it out. In our tests on six compounds, our DFT code and VASP differed by 0.01 eV per atom on average in the coupling's effect on the formation energy.", "The hull is built from a list of measured and predicted phases of these elements, in the same method. Most of those were relaxed by a learned potential and then loosely by DFT, which in a few left the potential's cell as it was.", "A label such as Rb1 counts that element's sites, in the structure's order.", "The formation energy is relative to bcc Rb, bcc K, bcc Na and solid I₂.", "Our list of phases has no other structure of this formula, so none was compared.", "The gap of a halide in r²SCAN+rVV10 is typically 25 to 35% too narrow, by our tests.", "With spin–orbit coupling a gap in r²SCAN+rVV10 is usually too narrow, so it needn't be nearer the real one than the gap without."], "values": {"formation_energy_eV_per_atom": -1.629, "energy_above_hull_meV_per_atom": 17, "cohesive_energy_eV_per_atom": 2.82, "band_gap_eV": 4.32, "gap_is_direct": true, "least_direct_gap_eV": 4.32, "density_g_per_cm3": 3.57, "volume_Å3_per_atom": 43.06, "magnetic_order": "none", "formation_energy_with_spin_orbit_eV_per_atom": -1.615, "band_gap_with_spin_orbit_eV": 4.0, "least_direct_gap_with_spin_orbit_eV": 4.0, "dimensions_of_bonding": 3, "is_polar": false, "nearest_neighbours_Å": {"Na–I": 3.32, "K–I": 3.45, "Rb–I": 3.57}, "neighbours": {"Rb1": "6 I (4 at 3.68 and 2 at 3.69 Å) [RbI₆ octahedron, angles 84 to 96°]", "Rb2": "6 I at 3.57 Å [RbI₆ octahedron, angles 84 to 96°]", "K": "6 I (4 at 3.45 and 2 at 3.46 Å) [KI₆ octahedron, angles 85 to 95°]", "Na": "6 I (2 at 3.32 and 4 at 3.34 Å) [NaI₆ octahedron, angles 85 to 95°]", "I1": "1 Na at 3.32 Å, 2 K at 3.45 Å and 3 Rb (2 at 3.57 and 1 at 3.69 Å)", "I2": "2 Na at 3.34 Å, 1 K at 3.46 Å and 3 Rb (1 at 3.57 and 2 at 3.68 Å)"}, "lowest_mixture_of_other_formulas": [{"formula": "RbI", "space_group": "Fm-3m", "share_of_atoms": 0.5, "formation_energy_eV_per_atom": -1.71, "structure_is_from": "the Materials Project"}, {"formula": "KI", "space_group": "Fm-3m", "share_of_atoms": 0.25, "formation_energy_eV_per_atom": -1.693, "structure_is_from": "the Materials Project"}, {"formula": "NaI", "space_group": "Fm-3m", "share_of_atoms": 0.25, "formation_energy_eV_per_atom": -1.472, "structure_is_from": "the Materials Project"}], "energy_above_that_mixture_meV_per_atom": 17}, "structure": {"cell": {"a": 8.557, "b": 4.93, "c": 8.643, "beta": 109.13}, "sites": [["Rb", "1a", 0, 0, 0], ["Rb", "1e", 0.5, 0.5, 0], ["K", "1f", 0, 0.5, 0.5], ["Na", "1g", 0.5, 0, 0.5], ["I", "2m", 0.2551, 0, 0.729], ["I", "2n", 0.2697, 0.5, 0.2772]], "relaxed_in": "r²SCAN+rVV10", "before_relaxation": {"source": "a calculated one from the Alexandria database", "space_group": "P2/m", "cell": {"a": 8.756, "b": 5.051, "c": 8.814, "beta": 109.23}, "sites": [["Rb", "1a", 0, 0, 0], ["Rb", "1e", 0.5, 0.5, 0], ["K", "1f", 0, 0.5, 0.5], ["Na", "1g", 0.5, 0, 0.5], ["I", "2m", 0.2555, 0, 0.7296], ["I", "2n", 0.269, 0.5, 0.276]]}}, "notes_on_the_results": {"notes": ["Through its 6 I, Na shares edges with 2 Na. That count leaves out Rb and K.", "No moments survive from a start with parallel spins.", "The band gap is direct, at Γ."], "on_the_method": {"known_error": "On compounds with a large volume per atom in our tests, it missed measured formation enthalpies by 0.06 eV per atom and volumes by 1.7% on average. Its competing phases and elements may have used any of our builds. Put on one zero, their energies agreed within 0.13 meV per atom in nine of ten, but about one magnetic run in fifty ended in another state."}}, "run_times": {"relaxation_and_ground_state": ["The learned potential PET-MAD, first guess at the structure, which DFT may not use (8 atoms): 10 s on 4 vCPUs (AMD EPYC).", "Our DFT code, r²SCAN+rVV10 single point, 2 runs (8 atoms): 15 s (16 k-points) and 24 s (32 k-points, spin-polarised) on 4 vCPUs (Intel Xeon).", "Our DFT code, r²SCAN+rVV10 relaxation, 2 runs (8 atoms): 7 s (120 k-points, 2 steps) and 10 s (32 k-points, 5 steps) on 16 vCPUs.", "Our DFT code, r²SCAN+rVV10 single point with band energies (8 atoms, 32 k-points, bands at 68 k-points): 7 s on 16 vCPUs (Intel Xeon).", "Our DFT code, r²SCAN+rVV10 single point with band energies (8 atoms, 32 k-points, bands at 5 k-points): 20 s on 4 vCPUs (Intel Xeon).", "Our DFT code, r²SCAN+rVV10+SOC single point with band energies, 2 runs (8 atoms, 16 k-points): 5 s (with a search for the band edges over many further k-points) and 10 s (bands at 11 k-points) on 16 vCPUs.", "Together these used 15 vCPU-minutes."]}}